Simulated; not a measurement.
{"formula": "Nd2Co(SO4)2(TeO3)2", "space_group": "P-1", "property": "band gap and magnetic moments under pressure", "method": {"name": "r²SCAN+U (U = 2.3 eV on Co), from cells of slightly less and more volume with the shape and atoms relaxed, at 0 K", "program": "our DFT code", "known_error": "In our tests of r²SCAN on nine mostly stiff crystals without moments, the gap's dE/d ln V was on average 1.0 eV from the measured one and its dE/dP 7 meV per GPa, though a soft crystal's error per GPa can be many times that, and those tests say nothing of a magnet's slopes; none of those tests used our PAW files with 4f in the core."}, "notes": ["The slopes leave out spin–orbit coupling, which can change them.", "The remaining notes are on the crystal's structure and ground state.", "Nd is calculated as trivalent, with its 4f electrons held in the core, so their moment and levels are left out. Its PAW file is pslibrary's, regenerated with an added f projector that was set by agreement with VASP.", "VASP's runs for spin–orbit coupling didn't start from the ground state's filling of the orbitals, and with a U they may have ended in others.", "In our tests on oxides, the gap in r²SCAN with a U missed measured ones by 0.5 eV on average, and was about as often too wide as too narrow.", "The ground state's values with spin–orbit coupling are our DFT code's without it, plus the changes that VASP finds in r²SCAN+U, since our DFT code can't add it with our PAW files that hold 4f electrons in the core.", "r²SCAN+U can choose the wrong magnetic order, or give one to a crystal that really has none."], "caution": "The crystal's structure or ground state is in some doubt; see the notes after the results.", "values": {"gap_slope_with_pressure_meV_per_GPa": null, "gap_slope_with_log_volume_eV": null, "least_direct_gap_slope_with_log_volume_eV": null, "log_moment_slope_with_log_volume": null, "hydrostatic_bulk_modulus_GPa": null}, "structure": {"cell": {"a": 5.381, "b": 7.978, "c": 8.253, "alpha": 64.88, "beta": 72.52, "gamma": 86.88}, "sites": [["Nd", "2i", 0.092, 0.2499, 0.518], ["Co", "1a", 0, 0, 0], ["Te", "2i", 0.4777, 0.7347, 0.1542], ["S", "2i", 0.2162, 0.7519, 0.7537], ["O", "2i", 0.0662, 0.5959, 0.7656], ["O", "2i", 0.1183, 0.7806, 0.9257], ["O", "2i", 0.179, 0.919, 0.5883], ["O", "2i", 0.2519, 0.9241, 0.1616], ["O", "2i", 0.2554, 0.5694, 0.3897], ["O", "2i", 0.2824, 0.1891, 0.7606], ["O", "2i", 0.4958, 0.7206, 0.7201]], "relaxed_in": "r²SCAN+U (U = 2.3 eV on Co)", "starting_structure": "a calculated one from the Materials Project"}, "ground_state": {"method": "r²SCAN+U", "program": "our DFT code", "energy_above_hull_meV_per_atom": 0, "band_gap_eV": 3.62, "band_gap_with_spin_orbit_eV": 3.6, "magnetic_order_without_4f_moments": "ferromagnetic", "kind_of_order_is_decided_in_this_method": false}, "notes_on_the_results": {"notes": ["Under pressure the cell's shape doesn't follow smoothly, so the numbers that follow may be far off, and don't count as results. With 2% less and more volume (steps of 0.02 in ln V), and the shape and atoms relaxed, in the same magnetic order, the pressure changes by +0.77 and −0.88 GPa, which is a bulk modulus of 41.2 GPa. Each 1% of volume changes a by 0.37%, b by 0.16% and c by 0.30%, and the angles too. The r²SCAN+U gap changes by −31 meV when squeezed and by +31 meV when stretched, so dE/d ln V is 1.54 eV and dE/dP is −37.4 meV per GPa. The least direct gap changes by −38 meV when squeezed and by +8 meV when stretched. Those make no single slope. The squeezed side alone gives a dE/d ln V of 1.88 eV and the stretched side 0.39, and neither counts as a result. The integral of the spin density's size, which is 0.15 μB per atom, changes by +0.02% when squeezed and by −0.03% when stretched, so d ln m/d ln V is −0.01. The net moment doesn't change.", "The remaining notes are on the crystal's structure and ground state.", "The magnetic order is undecided, since the lowest states are too close to rank with confidence.", "The gap depends on the order: in r²SCAN+U and on the same k-points, another state, with opposed spins and no net moment, has a gap that is 0.10 eV wider."]}, "run_times": {"this_property": ["Our DFT code, r²SCAN+U relaxation in a fixed cell, 11 runs (21 atoms, 140 k-points, spin-polarised): from 2.1 min (5 steps) to 4.7 min (7 steps) on 16 vCPUs (AMD EPYC), summing to 33 min.", "Our DFT code, r²SCAN+U single point with band energies, 3 runs (21 atoms, 140 k-points, spin-polarised): from 40 s to 73 s (both of those: bands at 84 k-points) on 16 vCPUs (AMD EPYC), summing to 2.8 min.", "Together these used 9.6 vCPU-hours."]}}